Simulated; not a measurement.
{"formula": "FeNi8Si2", "space_group": "Immm", "property": "Bader charges", "method": {"name": "r²SCAN, with Bader's analysis of the density", "program": "our DFT code", "known_error": "In our tests on over 100 crystals, our DFT code's and VASP's mean charges of an element differed by 0.01 e in the median, and by about 0.3 e at most, in perchlorates, where our DFT code's match a calculation with all the electrons."}, "notes": ["Sites are numbered by element in the order of the structure's list, and are given only where an element's atoms differ by 0.05 e or more.", "A Bader charge is not an oxidation state: in a salt it's usually smaller, and in an alloy it also counts how the atoms share the space.", "Our own script averages the atoms' charges, and gives any maximum of the density on a bond between two like atoms of a non-metal or metalloid to those atoms.", "Electrons between the atoms, as in an electride, count as an atom's unless the density has a maximum there.", "The remaining notes are on the crystal's structure and ground state.", "r²SCAN puts the magnetic metals Cr, Fe and Co too low in energy beside many of their compounds, so one that has been made can seem unstable, most of all where that element is among its competing phases.", "r²SCAN can give a metal moments that are too large, or that the real one lacks, and can choose the wrong order."], "values": {"mean_charges_e": {"Fe": 0.51, "Ni": -0.19, "Si": 0.5}, "charges_of_unlike_sites_e": {"Ni1": -0.14, "Ni2": -0.09, "Ni3": -0.26}, "mean_basin_volumes_Å3": {"Fe": 10.1, "Ni": 11.2, "Si": 10.4}}, "structure": {"cell": {"a": 3.639, "b": 6.256, "c": 10.575}, "sites": [["Fe", "2a", 0, 0, 0], ["Ni", "4h", 0, 0.1995, 0.5], ["Ni", "4j", 0.5, 0, 0.1481], ["Ni", "8l", 0, 0.2796, 0.1615], ["Si", "4i", 0, 0, 0.3094]], "relaxed_in": "r²SCAN", "starting_structure": "a calculated one from the Alexandria database"}, "ground_state": {"method": "r²SCAN", "program": "our DFT code", "energy_above_hull_meV_per_atom": 56, "magnetic_order": "antiferromagnetic"}, "run_times": {"this_property": ["Our DFT code, r²SCAN single point with Bader charges (22 atoms, 360 k-points, spin-polarised): 2.4 min on 16 vCPUs (AMD EPYC)."]}}